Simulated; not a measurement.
{"formula": "Rh2O3", "space_group": "Pbcn", "property": "infrared spectrum", "method": {"name": "r²SCAN, from the harmonic vibrations at Γ and the Born charges", "program": "dft", "known_error": "In our tests of r²SCAN on 200 measured infrared and Raman lines of 41 crystals, half of the frequencies were within 1.6% and nine in ten within 7%, soft ones worst, but no intensity was compared with a measurement."}, "notes": ["By symmetry, the optical modes are 7Ag + 8B1g + 7B2g + 8B3g, seen in Raman spectra alone; 7B1u + 6B2u + 7B3u, seen in infrared spectra alone; and 7Au, seen in neither.", "Only a few kinds of bond are examined in naming a mode's motion, so it may also stretch others.", "The lines are at their harmonic, transverse frequencies. Stability away from Γ wasn't calculated. Intensities are areas, averaged over directions and for a mole of the formula as it's written. A relative one has the largest as 100, and is null where symmetry forbids the line. Brackets give the direction of the field that is absorbed. Only the main shares of the kinetic energy are given.", "The remaining notes are on the crystal's structure and ground state.", "The measured crystal that matches it was made under high pressure, and may be only metastable at normal pressure."], "caution": "Some of these results are doubtful; see the notes after them.", "values": {"infrared_active_lines": 20, "strongest_line_cm-1": 557, "its_intensity_km_per_mol": 305, "total_intensity_km_per_mol": 1415, "highest_polar_longitudinal_frequency_cm-1": 667, "lines": [{"frequency_cm-1": 134, "symmetry": "B3u (∥ a)", "relative_intensity": 7, "raman_active": false, "kinetic_energy": "Rh 85%, O 15%"}, {"frequency_cm-1": 149, "symmetry": "Au", "relative_intensity": null, "raman_active": false, "kinetic_energy": "Rh 84%, O 16%"}, {"frequency_cm-1": 182, "symmetry": "B3g", "relative_intensity": null, "raman_active": true, "kinetic_energy": "Rh 93%"}, {"frequency_cm-1": 186, "symmetry": "B1g", "relative_intensity": null, "raman_active": true, "kinetic_energy": "Rh 94%"}, {"frequency_cm-1": 187, "symmetry": "B1u (∥ c)", "relative_intensity": 1, "raman_active": false, "kinetic_energy": "Rh 91%"}, {"frequency_cm-1": 197, "symmetry": "Au", "relative_intensity": null, "raman_active": false, "kinetic_energy": "Rh 92%"}, {"frequency_cm-1": 217, "symmetry": "B3g", "relative_intensity": null, "raman_active": true, "kinetic_energy": "Rh 87%"}, {"frequency_cm-1": 219, "symmetry": "B1u (∥ c)", "relative_intensity": 3, "raman_active": false, "kinetic_energy": "Rh 88%"}, {"frequency_cm-1": 222, "symmetry": "Ag", "relative_intensity": null, "raman_active": true, "kinetic_energy": "Rh 86%"}, {"frequency_cm-1": 235, "symmetry": "B3u (∥ a)", "relative_intensity": 0, "raman_active": false, "kinetic_energy": "Rh 98%"}, {"frequency_cm-1": 240, "symmetry": "B3g", "relative_intensity": null, "raman_active": true, "kinetic_energy": "Rh 96%"}, {"frequency_cm-1": 254, "symmetry": "B2u (∥ b)", "relative_intensity": 5, "raman_active": false, "kinetic_energy": "Rh 100%"}, {"frequency_cm-1": 259, "symmetry": "B1g", "relative_intensity": null, "raman_active": true, "kinetic_energy": "Rh 99%"}, {"frequency_cm-1": 266, "symmetry": "Ag", "relative_intensity": null, "raman_active": true, "kinetic_energy": "Rh 97%"}, {"frequency_cm-1": 267, "symmetry": "B2g", "relative_intensity": null, "raman_active": true, "kinetic_energy": "Rh 96%"}, {"frequency_cm-1": 281, "symmetry": "B1g", "relative_intensity": null, "raman_active": true, "kinetic_energy": "Rh 95%"}, {"frequency_cm-1": 282, "symmetry": "B2g", "relative_intensity": null, "raman_active": true, "kinetic_energy": "Rh 97%"}, {"frequency_cm-1": 288, "symmetry": "Ag", "relative_intensity": null, "raman_active": true, "kinetic_energy": "Rh 95%"}, {"frequency_cm-1": 290, "symmetry": "Au", "relative_intensity": null, "raman_active": false, "kinetic_energy": "Rh 98%"}, {"frequency_cm-1": 299, "symmetry": "B2u (∥ b)", "relative_intensity": 4, "raman_active": false, "kinetic_energy": "Rh 93%"}, {"frequency_cm-1": 317, "symmetry": "B2g", "relative_intensity": null, "raman_active": true, "kinetic_energy": "Rh 97%"}, {"frequency_cm-1": 416, "symmetry": "B3g", "relative_intensity": null, "raman_active": true, "kinetic_energy": "O 99%"}, {"frequency_cm-1": 420, "symmetry": "B1g", "relative_intensity": null, "raman_active": true, "kinetic_energy": "O 99%"}, {"frequency_cm-1": 428, "symmetry": "B3u (∥ a)", "relative_intensity": 0, "raman_active": false, "kinetic_energy": "O 94%"}, {"frequency_cm-1": 438, "symmetry": "B1u (∥ c)", "relative_intensity": 37, "raman_active": false, "kinetic_energy": "O 92%"}, {"frequency_cm-1": 459, "symmetry": "Ag", "relative_intensity": null, "raman_active": true, "kinetic_energy": "O 89%"}, {"frequency_cm-1": 466, "symmetry": "B3u (∥ a)", "relative_intensity": 9, "raman_active": false, "kinetic_energy": "O 98%"}, {"frequency_cm-1": 467, "symmetry": "Au", "relative_intensity": null, "raman_active": false, "kinetic_energy": "O 97%"}, {"frequency_cm-1": 480, "symmetry": "B2g", "relative_intensity": null, "raman_active": true, "kinetic_energy": "O 96%"}, {"frequency_cm-1": 493, "symmetry": "B3g", "relative_intensity": null, "raman_active": true, "kinetic_energy": "O 93%"}, {"frequency_cm-1": 503, "symmetry": "B1u (∥ c)", "relative_intensity": 0, "raman_active": false, "kinetic_energy": "O 94%", "motion": "stretches Rh–O"}, {"frequency_cm-1": 512, "symmetry": "B2u (∥ b)", "relative_intensity": 27, "raman_active": false, "kinetic_energy": "O 95%"}, {"frequency_cm-1": 518, "symmetry": "B3u (∥ a)", "relative_intensity": 32, "raman_active": false, "kinetic_energy": "O 93%", "motion": "stretches Rh–O"}, {"frequency_cm-1": 525, "symmetry": "B1g", "relative_intensity": null, "raman_active": true, "kinetic_energy": "O 95%"}, {"frequency_cm-1": 530, "symmetry": "B3g", "relative_intensity": null, "raman_active": true, "kinetic_energy": "O 95%", "motion": "stretches Rh–O"}, {"frequency_cm-1": 539, "symmetry": "Au", "relative_intensity": null, "raman_active": false, "kinetic_energy": "O 88%", "motion": "stretches Rh–O"}, {"frequency_cm-1": 547, "symmetry": "Ag", "relative_intensity": null, "raman_active": true, "kinetic_energy": "O 95%", "motion": "stretches Rh–O"}, {"frequency_cm-1": 553, "symmetry": "Au", "relative_intensity": null, "raman_active": false, "kinetic_energy": "O 92%", "motion": "stretches Rh–O"}, {"frequency_cm-1": 556, "symmetry": "Ag", "relative_intensity": null, "raman_active": true, "kinetic_energy": "O 100%", "motion": "stretches Rh–O"}, {"frequency_cm-1": 557, "symmetry": "B3u (∥ a)", "relative_intensity": 100, "raman_active": false, "kinetic_energy": "O 89%", "motion": "stretches Rh–O"}, {"frequency_cm-1": 561, "symmetry": "B2g", "relative_intensity": null, "raman_active": true, "kinetic_energy": "O 98%", "motion": "stretches Rh–O"}, {"frequency_cm-1": 565, "symmetry": "B1g", "relative_intensity": null, "raman_active": true, "kinetic_energy": "O 100%", "motion": "stretches Rh–O"}, {"frequency_cm-1": 572, "symmetry": "B1u (∥ c)", "relative_intensity": 25, "raman_active": false, "kinetic_energy": "O 92%", "motion": "stretches Rh–O"}, {"frequency_cm-1": 572, "symmetry": "Ag", "relative_intensity": null, "raman_active": true, "kinetic_energy": "O 96%", "motion": "stretches Rh–O"}, {"frequency_cm-1": 575, "symmetry": "B2u (∥ b)", "relative_intensity": 11, "raman_active": false, "kinetic_energy": "O 100%", "motion": "stretches Rh–O"}, {"frequency_cm-1": 578, "symmetry": "B3g", "relative_intensity": null, "raman_active": true, "kinetic_energy": "O 91%", "motion": "stretches Rh–O"}, {"frequency_cm-1": 583, "symmetry": "B1g", "relative_intensity": null, "raman_active": true, "kinetic_energy": "O 96%", "motion": "stretches Rh–O"}, {"frequency_cm-1": 585, "symmetry": "B2g", "relative_intensity": null, "raman_active": true, "kinetic_energy": "O 97%", "motion": "stretches Rh–O"}, {"frequency_cm-1": 594, "symmetry": "B2g", "relative_intensity": null, "raman_active": true, "kinetic_energy": "O 99%", "motion": "stretches Rh–O"}, {"frequency_cm-1": 596, "symmetry": "Au", "relative_intensity": null, "raman_active": false, "kinetic_energy": "O 96%", "motion": "stretches Rh–O"}, {"frequency_cm-1": 597, "symmetry": "B2u (∥ b)", "relative_intensity": 20, "raman_active": false, "kinetic_energy": "O 95%", "motion": "stretches Rh–O"}, {"frequency_cm-1": 601, "symmetry": "B1u (∥ c)", "relative_intensity": 73, "raman_active": false, "kinetic_energy": "O 91%", "motion": "stretches Rh–O"}, {"frequency_cm-1": 618, "symmetry": "B2u (∥ b)", "relative_intensity": 85, "raman_active": false, "kinetic_energy": "O 84%, Rh 16%", "motion": "stretches Rh–O"}, {"frequency_cm-1": 653, "symmetry": "B3g", "relative_intensity": null, "raman_active": true, "kinetic_energy": "O 97%", "motion": "stretches Rh–O"}, {"frequency_cm-1": 658, "symmetry": "B3u (∥ a)", "relative_intensity": 0, "raman_active": false, "kinetic_energy": "O 91%", "motion": "stretches Rh–O"}, {"frequency_cm-1": 659, "symmetry": "B1g", "relative_intensity": null, "raman_active": true, "kinetic_energy": "O 98%", "motion": "stretches Rh–O"}, {"frequency_cm-1": 662, "symmetry": "B1u (∥ c)", "relative_intensity": 23, "raman_active": false, "kinetic_energy": "O 91%", "motion": "stretches Rh–O"}]}, "structure": {"cell": {"a": 7.265, "b": 5.183, "c": 5.389}, "sites": [["Rh", "8d", 0.1063, 0.2497, 0.0308], ["O", "4c", 0, 0.5511, 0.25], ["O", "8d", 0.1512, 0.1062, 0.3872]], "relaxed_in": "r²SCAN", "starting_structure": "a measured one from the Crystallography Open Database"}, "ground_state": {"method": "r²SCAN", "program": "dft", "energy_above_hull_meV_per_atom": 0, "magnetic_order": "none"}, "notes_on_the_results": {"notes": ["The second strongest line, at 618 cm⁻¹, is 85% as strong as the strongest, so a small error could make them change places.", "The Born charges, as means over directions and each element's atoms, are 1.85 for Rh and −1.24 for O. A line's dipole needn't follow from the mean Born charges, since their principal values run from 0.73 to 2.93 for Rh and from −2.00 to 0.00 for O.", "The remaining notes are on the crystal's structure and ground state.", "In our tests on compounds of Rh, Ir, Pd, Pt or Au with oxygen or a halogen, so narrow a gap in r²SCAN was typically 45 to 65% narrower than HSE06's, which may itself be too wide."]}, "run_times": {"this_property": ["r²SCAN DFPT Γ-point phonons, permittivity and Born charges with their ground state (20 atoms, 120 k-points, further k-points of its own for the field's response): 73 s on 16 vCPUs (AMD EPYC)."]}}